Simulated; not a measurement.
{"formula": "BaHg2TcF8", "space_group": "P-1", "property": "electric field gradients and quadrupole couplings", "method": {"name": "r²SCAN", "program": "dft", "known_error": "These runs use the DFT code's usual PAW data, as the ground state did."}, "notes": ["The gradients are for atoms at rest. Vzz is the tensor's principal value of largest size. A coupling is the size of eQVzz/h, for the isotope's tabulated quadrupole moment Q (Stone, IAEA, INDC(NDS)-0833, 2021). A site's number counts its element's sites in the structure's order.", "Spin–orbit coupling is left out, which can move the gradients at and beside Hg. In our tests it moved some heavy elements' by next to nothing, and Bi's in Bi₂Se₃ by over half.", "We haven't compared a gradient at Hg with measurement, so the known error doesn't cover it.", "The gradients are those of the magnetic state, whose order, uneven filling of the orbitals or slight distortion can give a site a gradient or an asymmetry that the structure's symmetry forbids. Where it makes a site's atoms differ, the largest is given. An NQR line leaves out the hyperfine field of that order, which would split it.", "The remaining notes are on the crystal's structure and ground state.", "r²SCAN can choose the wrong magnetic order, or give one to a crystal that really has none."], "caution": "The crystal's structure or ground state is in some doubt; see the notes after the results.", "structure": {"cell": {"a": 4.567, "b": 7.383, "c": 7.4, "alpha": 76.93, "beta": 72.41, "gamma": 80.44}, "sites": [["Ba", "1a", 0, 0, 0], ["Hg", "2i", 0.4922, 0.3939, 0.66], ["Tc", "1b", 0, 0, 0.5], ["F", "2i", 0.045, 0.1956, 0.6291], ["F", "2i", 0.1074, 0.8109, 0.7054], ["F", "2i", 0.4154, -0.0099, 0.3322], ["F", "2i", 0.543, 0.77, 0.0643]], "relaxed_in": "r²SCAN", "starting_structure": "a calculated one from the Alexandria database"}, "values": {"sites": {"Ba": {"Vzz_1e21_V_per_m2": 7.51, "asymmetry": 0.53, "isotope": "137Ba", "quadrupole_coupling_size_MHz": 42.9, "highest_NQR_line_MHz": 22.4}, "Hg": {"Vzz_1e21_V_per_m2": -53.3, "asymmetry": 0.09, "Vzz_axis": "towards a neighbouring F", "isotope": "201Hg", "quadrupole_coupling_size_MHz": 499, "highest_NQR_line_MHz": 250}, "Tc": {"Vzz_1e21_V_per_m2": 6.75, "asymmetry": 0.57, "isotope": "99Tc", "quadrupole_coupling_size_MHz": 21.1, "highest_NQR_line_MHz": 3.42}, "F1": {"Vzz_1e21_V_per_m2": 10.4, "asymmetry": 0.12}, "F2": {"Vzz_1e21_V_per_m2": 10.6, "asymmetry": 0.36}, "F3": {"Vzz_1e21_V_per_m2": 10.8, "asymmetry": 0.15}, "F4": {"Vzz_1e21_V_per_m2": 11.3, "asymmetry": 0.33}}}, "ground_state": {"method": "r²SCAN", "program": "dft", "energy_above_hull_meV_per_atom": 87, "magnetic_order": "antiferromagnetic"}, "notes_on_the_results": {"notes": ["The remaining notes are on the crystal's structure and ground state.", "The crystal's relaxation moved far from the starting structure.", "Without a U, the gap in r²SCAN of a compound with moments on an open d shell can be several times too narrow."]}, "run_times": {"this_property": ["r²SCAN single point with electric field gradients (24 atoms, 96 k-points, spin-polarised): 29 s on 16 vCPUs (Intel Xeon)."]}}